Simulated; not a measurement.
{"formula": "KPb2Cl5", "space_group": "P2_1/c", "property": "a calculation that gave no result", "of": "the optical frequencies, with the atoms that move in each", "method": {"name": "lattice dynamics at Γ, starting from the crystal as relaxed in HSE06+D3", "program": "our DFT code", "in_general": "The harmonic frequencies at the zone centre of the primitive cell are calculated in the ground state's own method and magnetic order, for a metal or an insulator. They leave out the longitudinal shift, anharmonicity and the rest of the zone, so they can't show that a crystal is stable. Against 15 or more crystals' measurements, r²SCAN's and HSE06's highest frequency was typically 2 or 3% off, more if soft. Our DFT code gives the force constants, or VASP the forces on displaced atoms, from which our own scripts take them. The scripts impose the crystal's symmetry and the acoustic sum rule, and find the modes."}, "notes": ["Its times may leave out other runs that it had begun."], "structure": {"cell": {"a": 8.765, "b": 7.835, "c": 12.39, "beta": 89.99}, "sites": [["K", "4e", 0.0092, 0.0508, 0.33], ["Pb", "4e", 0.2451, 0.5669, 0.4936], ["Pb", "4e", 0.5067, 0.0112, 0.3249], ["Cl", "4e", 0.0414, 0.1782, 0.0849], ["Cl", "4e", 0.2642, 0.689, 0.7213], ["Cl", "4e", 0.2707, 0.1567, 0.8118], ["Cl", "4e", 0.2755, 0.539, 0.9987], ["Cl", "4e", 0.4576, 0.1666, 0.0985]], "relaxed_in": "HSE06+D3", "starting_structure": "a measured one from the Crystallography Open Database"}, "notes_on_the_results": {"notes": ["It was stopped before it finished."]}, "run_times": {"this_calculation": ["Our DFT code, HSE06+D3 DFPT Γ-point phonons with their ground state, unfinished (32 atoms, 8 k-points): 6.8 h on 16 vCPUs (AMD EPYC)."]}}